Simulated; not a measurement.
{"formula": "Y2ZnAs", "space_group": "Amm2", "property": "magnetic moments under pressure", "method": {"name": "r²SCAN, from cells of slightly less and more volume with the shape and atoms relaxed, at 0 K", "program": "dft", "known_error": "In our tests of r²SCAN on three strongly magnetic metals, the net moment's fall with pressure was within 12% of the measured one in two of them, but three times too small in YFe₂, and in 29 crystals whose d ln m/d ln V was 1 or more, another meta-GGA found no magnetic order in half, and typically differed by a factor of two in the rest."}, "caution": "The crystal's structure or ground state is in some doubt; see the notes after the results.", "structure": {"cell": {"a": 4.011, "b": 4.182, "c": 10.855}, "sites": [["Y", "2a", 0, 0, 0], ["Y", "2b", 0.5, 0, 0.285], ["Zn", "2a", 0, 0, 0.7249], ["As", "2b", 0.5, 0, 0.5643]], "relaxed_in": "r²SCAN", "starting_structure": "a calculated one from the Alexandria database"}, "values": {"log_moment_slope_with_log_volume": -1.08, "hydrostatic_bulk_modulus_GPa": 78.2}, "ground_state": {"method": "r²SCAN", "program": "dft", "energy_above_hull_meV_per_atom": 117, "magnetic_order": "antiferromagnetic", "kind_of_order_is_decided_in_this_method": false}, "notes_on_the_results": {"notes": ["With 2% less and more volume (steps of 0.02 in ln V), and the shape and atoms relaxed, in the same magnetic order, the pressure changes by +1.63 and −1.50 GPa, which is a bulk modulus of 78.2 GPa. Each 1% of volume changes a by 0.34%, b by 0.33% and c by 0.33%.", "The integral of the spin density's size, which is 0.16 μB per atom, changes by +2.05% when squeezed and by −2.29% when stretched, so d ln m/d ln V is −1.08.", "The remaining notes are on the crystal's structure and ground state.", "The magnetic order is undecided, since the lowest states are too close to rank with confidence. Only some starts reach its moments, and DFT often gives such a metal moments that the real one lacks, so this one's may not be real."]}, "run_times": {"this_property": ["r²SCAN relaxation in a fixed cell, 6 runs (8 atoms, 486 k-points, spin-polarised): from 45 s to 90 s (both of those: 3 steps) on 16 vCPUs (Intel Xeon), summing to 6.0 min."]}}